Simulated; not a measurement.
{"formula": "Ba2Mn(BO3)2", "space_group": "R-3m", "property": "band gap and magnetic moments under pressure", "method": {"name": "r²SCAN+U (U = 1.7 eV on Mn), from cells of slightly less and more volume with the shape and atoms relaxed, at 0 K", "program": "dft", "known_error": "In our tests of r²SCAN on nine mostly stiff crystals without moments, the gap's dE/d ln V was on average 1.0 eV from the measured one and its dE/dP 7 meV per GPa, though a soft crystal's error per GPa can be many times that, and those tests say nothing of a magnet's slopes."}, "notes": ["The remaining notes are on the crystal's structure and ground state.", "In our tests on oxides of divalent Mn or Ni, the gap in r²SCAN with a U was mostly too narrow, by up to 1.8 eV.", "r²SCAN+U can choose the wrong magnetic order, or give one to a crystal that really has none."], "caution": "Some of these results are doubtful; see the notes after them.", "values": {"gap_slope_with_pressure_meV_per_GPa": null, "gap_slope_with_log_volume_eV": null, "least_direct_gap_slope_with_log_volume_eV": null, "log_moment_slope_with_log_volume": null, "hydrostatic_bulk_modulus_GPa": null}, "structure": {"cell": {"a": 5.419, "c": 16.797}, "sites": [["Ba", "6c", 0, 0, 0.2235], ["Mn", "3a", 0, 0, 0], ["B", "6c", 0, 0, 0.4133], ["O", "18h", 0.1476, 0.8524, 0.5871]], "relaxed_in": "r²SCAN+U (U = 1.7 eV on Mn)", "starting_structure": "a calculated one from the Open Quantum Materials Database"}, "ground_state": {"method": "r²SCAN+U", "program": "dft", "energy_above_hull_meV_per_atom": 0, "band_gap_eV": 4.17, "magnetic_order": "antiferromagnetic"}, "notes_on_the_results": {"notes": ["Under pressure the cell has a strain that costs next to nothing, so no slope is given.", "Its elastic constants didn't settle whether the structure is mechanically stable, and these results are for it with its symmetry kept."]}, "run_times": {"this_property": ["r²SCAN+U relaxation in a fixed cell, 5 runs (22 atoms, 150 k-points, spin-polarised): from 25 s (6 steps) to 42 s (8 steps) on 16 vCPUs (AMD EPYC), summing to 2.5 min."]}}